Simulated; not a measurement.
{"formula": "Rb4Ca3Cl10", "space_group": "I4/mmm", "property": "Bader charges", "method": {"name": "r²SCAN+rVV10, with Bader's analysis of the density", "program": "our DFT code", "known_error": "In our tests on over 100 crystals, our DFT code's and VASP's mean charges of an element differed by 0.01 e in the median, and by about 0.3 e at most, in perchlorates, where our DFT code's match a calculation with all the electrons."}, "notes": ["A Bader charge is not an oxidation state: in a salt it's usually smaller, and in an alloy it also counts how the atoms share the space.", "Our own script averages the atoms' charges, and gives any maximum of the density on a bond between two like atoms of a non-metal or metalloid to those atoms.", "The remaining notes are on the crystal's structure and ground state.", "The gap of a halide in r²SCAN+rVV10 is typically 25 to 35% too narrow, by our tests."], "values": {"mean_charges_e": {"Rb": 0.89, "Ca": 1.58, "Cl": -0.83}, "mean_basin_volumes_Å3": {"Rb": 30.7, "Ca": 12.4, "Cl": 35.8}}, "structure": {"cell": {"a": 5.316, "c": 37.478}, "sites": [["Rb", "4e", 0, 0, 0.2992], ["Rb", "4e", 0, 0, 0.4307], ["Ca", "2a", 0, 0, 0], ["Ca", "4e", 0, 0, 0.1432], ["Cl", "4c", 0, 0.5, 0], ["Cl", "4e", 0, 0, 0.0712], ["Cl", "4e", 0, 0, 0.2142], ["Cl", "8g", 0, 0.5, 0.1398]], "relaxed_in": "r²SCAN+rVV10", "starting_structure": "a calculated one from the Alexandria database"}, "ground_state": {"method": "r²SCAN+rVV10", "program": "our DFT code", "energy_above_hull_meV_per_atom": 21, "magnetic_order": "none"}, "notes_on_the_results": {"notes": ["The basins leave out 2% of the cell, where the density is under 0.001 electrons per bohr³."]}, "run_times": {"this_property": ["Our DFT code, r²SCAN+rVV10 single point with Bader charges (17 atoms, 81 k-points): 67 s on 4 vCPUs (Intel Xeon)."]}}